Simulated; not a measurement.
{"formula": "La3GaP", "space_group": "C2/m", "property": "electric field gradients and quadrupole couplings", "method": {"name": "r²SCAN+rVV10", "program": "dft", "known_error": "In our tests on 74 crystals, none a known magnet or with a U, 83 quadrupole couplings lay typically 10% from the measured ones, but small ones can be far off, and in four salts with nearly degenerate d orbitals Fe's Mössbauer splittings were mostly 1.6 to 3 times too large."}, "notes": ["The gradients are for atoms at rest. Vzz is the tensor's principal value of largest size. A coupling is the size of eQVzz/h, for the isotope's tabulated quadrupole moment Q (Stone, IAEA, INDC(NDS)-0833, 2021). A site's number counts its element's sites in the structure's order.", "At La1, La2, La3 and P, a coarser mesh of k-points may change the gradient by up to a quarter, or by 0.04 × 10²¹ V/m² where it is small.", "The gradients are those of the magnetic state, whose order, uneven filling of the orbitals or slight distortion can give a site a gradient or an asymmetry that the structure's symmetry forbids. Where it makes a site's atoms differ, the largest is given. An NQR line leaves out the hyperfine field of that order, which would split it.", "The remaining notes are on the crystal's structure and ground state.", "r²SCAN+rVV10 can give a metal moments that are too large, or that the real one lacks, and can choose the wrong order."], "caution": "The crystal's structure or ground state is in some doubt; see the notes after the results.", "structure": {"cell": {"a": 15.059, "b": 4.335, "c": 9.495, "beta": 95.07}, "sites": [["La", "4i", 0.0323, 0, 0.3026], ["La", "4i", 0.2322, 0, 0.6594], ["La", "4i", 0.3683, 0, 0.0398], ["Ga", "4i", 0.4137, 0, 0.454], ["P", "4i", 0.1954, 0, 0.1541]], "relaxed_in": "r²SCAN+rVV10", "starting_structure": "a calculated one from the Alexandria database"}, "values": {"sites": {"La1": {"Vzz_1e21_V_per_m2": -11.0, "asymmetry": 0.74, "isotope": "139La", "quadrupole_coupling_size_MHz": 54.9, "highest_NQR_line_MHz": 11.1}, "La2": {"Vzz_1e21_V_per_m2": 14.5, "asymmetry": 0.24, "isotope": "139La", "quadrupole_coupling_size_MHz": 72.3, "highest_NQR_line_MHz": 15.4}, "La3": {"Vzz_1e21_V_per_m2": 1.91, "asymmetry": 0.41, "isotope": "139La", "quadrupole_coupling_size_MHz": 9.54, "highest_NQR_line_MHz": 2.01}, "Ga": {"Vzz_1e21_V_per_m2": 2.68, "asymmetry": 0.45, "Vzz_axis": "at 47° to its shortest bond (to Ga)", "isotope": "69Ga", "quadrupole_coupling_size_MHz": 11.1, "highest_NQR_line_MHz": 5.72}, "P": {"Vzz_1e21_V_per_m2": 0.72, "asymmetry": 0.38}}}, "ground_state": {"method": "r²SCAN+rVV10", "program": "dft", "energy_above_hull_meV_per_atom": 87, "magnetic_order": "antiferromagnetic", "kind_of_order_is_decided_in_this_method": false}, "notes_on_the_results": {"notes": ["By Löwdin's projections, Ga's p orbital along the axis of Vzz holds 0.78 electrons, and the two across it 0.83 each on average. These counts move charge from anions to cations, so they compare only between sites with like neighbours, and to about 0.03 electron. In our tests an imbalance of under 0.2 electron followed the gradient poorly.", "The remaining notes are on the crystal's structure and ground state.", "The magnetic order is undecided, since the lowest states are too close to rank with confidence."]}, "run_times": {"this_property": ["r²SCAN+rVV10 single point with electric field gradients, 2 runs (20 atoms, spin-polarised): 2.9 min (162 k-points) and 3.4 min (300 k-points) on 16 vCPUs.", "r²SCAN+rVV10 single point (20 atoms, 162 k-points, spin-polarised): 3.2 min on 16 vCPUs (Intel Xeon).", "Together these used 2.5 vCPU-hours."]}}